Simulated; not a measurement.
{"material": "amorphous Si₀.₈B₀.₂O₁.₉ on Si", "family": "amorphous insulators on silicon, germanium and other cubic channels", "design": {"channel": "Si", "host": "Si", "guest": "B", "share": 0.2, "nitrogen": 0}, "what": "one cell of amorphous Si₀.₈B₀.₂O₁.₉", "formula": "B8O76Si32", "method": "Quenched from the melt with the learned potential PET-MAD, which also gave the vibrations, and relaxed with its cell in r²SCAN (our DFT code). The gap with vibrations is from one snapshot, so its difference from the gap at rest is noisy. A gap is at Γ. It passes over one filled level for every 20 anions, and up to as many empty ones that are spread over fewer than ten atoms. The optical permittivity is from r²SCAN in VASP.", "check_against_measurements": {"summary": "This method failed its check, against internal photoemission from one group on 12 channels and photoemission from seven groups on silicon. Between channels, a change in the insulator's conduction edge over the channel's valence edge was 0.68 eV off (root mean square), where 0.5 was allowed and predicting no change gives 0.70. A change of insulator was 0.69 eV off for electrons, against 0.64, and 0.87 for holes, against 0.92. Without silica, both were about twice as far off as predicting no change. Against internal photoemission, the conduction edges of insulators other than silica lay 0.5 eV too low on silicon, on average, and 0.5 eV too high on germanium. Barriers for holes were 0.7 eV too high on average, and Al₂O₃'s and HfO₂'s on silicon 0.9 to 2.3 eV too high. Nine of the alloy channels weren't compared, SiGe among them. The channel's gap, which the barrier for electrons subtracts, is unchecked, as are the density, the permittivity and the bonds.", "properties": {}}, "caveats": ["By our own rule, a cell is partly crystallised if its cations' strongest Bragg peak is over half a perfect crystal's. Glassy ones have 0.15 to 0.4 of it, and some lie between.", "The hybrid's gaps of these glasses can miss those of real films by about 2 eV either way. Silica's is 9.9 eV against a measured 8.9 (Afanas'ev and Stesmans, 2000)."], "quench_ps": 14.1, "partly_crystallised": false, "density_g_cm3": 2.119, "optical_permittivity_zz": 2.115, "gap_ev": {"r2scan": 6.425, "hse06": 7.514, "dielectric_dependent_pbe0": 10.587, "dielectric_dependent_pbe0_with_vibrations": 10.153}, "cations": {"B": {"anions_around": 2.875, "median_bond_angstrom": 1.367}, "Si": {"anions_around": 4.0, "median_bond_angstrom": 1.616}}, "largest_force_left_ev_angstrom": 0.032, "structure_from_learned_potential": {"lattice_angstrom": [[11.989, 0.0, 0.0], [0.0, 11.989, 0.0], [0.0, 0.0, 11.989]], "sites_fractional": [["O", 0.5416, 0.7412, 0.0103], ["O", 0.1741, 0.4439, 0.8442], ["O", 0.652, 0.8123, 0.8304], ["O", 0.1765, 0.5186, 0.54], ["Si", 0.0781, 0.4354, 0.5798], ["O", 0.4861, 0.2805, 0.7039], ["O", 0.4677, 0.1175, 0.851], ["Si", 0.9608, 0.8925, 0.0552], ["Si", 0.059, 0.5109, 0.8206], ["Si", 0.6946, 0.9007, 0.7358], ["O", 0.9732, 0.059, 0.8131], ["B", 0.658, 0.5849, 0.7245], ["Si", 0.2587, 0.7845, 0.2329], ["O", 0.6514, 0.0237, 0.7755], ["Si", 0.634, 0.8247, 0.4893], ["O", 0.8947, 0.4029, 0.2928], ["Si", 0.8746, 0.4547, 0.4159], ["Si", 0.7047, 0.5464, 0.9545], ["Si", 0.1993, 0.3195, 0.8918], ["Si", 0.9616, 0.4328, 0.1805], ["O", 0.0725, 0.6427, 0.8453], ["O", 0.9323, 0.7956, 0.3591], ["O", 0.1973, 0.3275, 0.0253], ["O", 0.5215, 0.7569, 0.4614], ["Si", 0.0623, 0.8156, 0.3862], ["Si", 0.1216, 0.7497, 0.7783], ["O", 0.4061, 0.2832, 0.4917], ["O", 0.9358, 0.5591, 0.1447], ["O", 0.9223, 0.3473, 0.0832], ["O", 0.6191, 0.2963, 0.0975], ["O", 0.2812, 0.9802, 0.9422], ["B", 0.0449, 0.2237, 0.5974], ["O", 0.762, 0.4034, 0.4701], ["O", 0.2306, 0.7978, 0.8392], ["O", 0.0309, 0.8486, 0.7708], ["O", 0.2574, 0.6521, 0.2023], ["Si", 0.3151, 0.9029, 0.8366], ["Si", 0.216, 0.9565, 0.0577], ["O", 0.0243, 0.4872, 0.6927], ["O", 0.2404, 0.0641, 0.5361], ["O", 0.8039, 0.0352, 0.3471], ["O", 0.1054, 0.2306, 0.853], ["O", 0.8716, 0.5883, 0.4107], ["O", 0.7848, 0.6889, 0.2368], ["O", 0.232, 0.2665, 0.2282], ["Si", 0.5878, 0.0661, 0.8874], ["O", 0.6887, 0.276, 0.3135], ["O", 0.7054, 0.9331, 0.225], ["O", 0.1068, 0.7065, 0.4507], ["O", 0.6447, 0.8611, 0.6183], ["O", 0.0941, 0.4263, 0.1967], ["O", 0.3484, 0.8072, 0.331], ["Si", 0.8833, 0.3699, 0.9561], ["Si", 0.9327, 0.9306, 0.8119], ["O", 0.5222, 0.3149, 0.924], ["O", 0.542, 0.4049, 0.4126], ["Si", 0.8304, 0.7064, 0.3636], ["O", 0.0795, 0.9285, 0.459], ["O", 0.8941, 0.9035, 0.9385], ["O", 0.3185, 0.2803, 0.8461], ["O", 0.4373, 0.8478, 0.8467], ["B", 0.4527, 0.1686, 0.2665], ["Si", 0.2084, 0.3732, 0.1509], ["O", 0.7043, 0.5788, 0.8225], ["B", 0.5142, 0.6341, 0.04], ["O", 0.6375, 0.94, 0.4178], ["O", 0.1346, 0.8232, 0.2722], ["O", 0.9162, 0.9845, 0.1441], ["O", 0.159, 0.7065, 0.6576], ["O", 0.9793, 0.4222, 0.4911], ["O", 0.6152, 0.2381, 0.5257], ["O", 0.8893, 0.2551, 0.8856], ["O", 0.4501, 0.0941, 0.5944], ["O", 0.3191, 0.6824, 0.5083], ["Si", 0.6567, 0.2142, 0.199], ["Si", 0.4473, 0.2502, 0.8298], ["Si", 0.1277, 0.0549, 0.4636], ["Si", 0.3908, 0.7848, 0.4574], ["O", 0.9671, 0.2303, 0.6813], ["O", 0.3752, 0.8951, 0.5322], ["B", 0.3294, 0.5778, 0.1537], ["Si", 0.551, 0.8369, 0.918], ["O", 0.4458, 0.2798, 0.2966], ["B", 0.4577, 0.3275, 0.3993], ["O", 0.1498, 0.0948, 0.3371], ["Si", 0.2362, 0.1334, 0.2422], ["O", 0.1237, 0.3076, 0.5904], ["O", 0.3636, 0.099, 0.2743], ["O", 0.5798, 0.5469, 0.0056], ["B", 0.5994, 0.2622, 0.9907], ["Si", 0.807, 0.0261, 0.2082], ["O", 0.2855, 0.8618, 0.1255], ["Si", 0.8571, 0.6653, 0.1247], ["O", 0.0399, 0.1362, 0.5258], ["O", 0.7581, 0.4223, 0.9583], ["O", 0.0911, 0.9121, 0.0317], ["O", 0.6512, 0.1664, 0.952], ["O", 0.4239, 0.6179, 0.1053], ["O", 0.7779, 0.6386, 0.0189], ["O", 0.206, 0.0718, 0.1264], ["Si", 0.983, 0.1928, 0.8098], ["O", 0.763, 0.1418, 0.1568], ["O", 0.5509, 0.1306, 0.224], ["O", 0.9378, 0.769, 0.1005], ["Si", 0.1918, 0.6529, 0.5396], ["Si", 0.3456, 0.0078, 0.5976], ["B", 0.7105, 0.9657, 0.3368], ["O", 0.7377, 0.7511, 0.4478], ["O", 0.3066, 0.4661, 0.1549], ["O", 0.5742, 0.9601, 0.9708], ["Si", 0.4904, 0.2231, 0.5814], ["O", 0.6173, 0.5905, 0.6316], ["O", 0.8288, 0.9073, 0.7296], ["O", 0.3081, 0.9757, 0.7235], ["O", 0.9626, 0.4642, 0.9016], ["Si", 0.6555, 0.3314, 0.4324]]}, "structure_after_r2scan": {"lattice_angstrom": [[12.141, -0.252, 0.255], [-0.252, 11.853, -0.366], [0.255, -0.366, 12.006]], "sites_fractional": [["O", 0.4972, 0.7337, 0.9957], ["O", 0.1717, 0.4295, 0.8462], ["O", 0.6302, 0.8038, 0.8283], ["O", 0.1862, 0.5061, 0.5226], ["Si", 0.0821, 0.4258, 0.5617], ["O", 0.4944, 0.2834, 0.7249], ["O", 0.4648, 0.1129, 0.8557], ["Si", 0.9561, 0.8966, 0.0527], ["Si", 0.0646, 0.4969, 0.8143], ["Si", 0.6842, 0.8929, 0.7402], ["O", 0.968, 0.0433, 0.8008], ["B", 0.717, 0.6044, 0.7227], ["Si", 0.2724, 0.7916, 0.2193], ["O", 0.654, 0.0192, 0.7907], ["Si", 0.6348, 0.8379, 0.4891], ["O", 0.8805, 0.4229, 0.2908], ["Si", 0.8743, 0.4648, 0.4217], ["Si", 0.7196, 0.5478, 0.9397], ["Si", 0.1954, 0.3097, 0.8987], ["Si", 0.9533, 0.4426, 0.1781], ["O", 0.08, 0.6325, 0.8352], ["O", 0.9456, 0.7924, 0.3635], ["O", 0.1923, 0.3254, 0.0323], ["O", 0.5261, 0.7679, 0.4445], ["Si", 0.0761, 0.7979, 0.3824], ["Si", 0.1172, 0.7413, 0.7647], ["O", 0.4122, 0.2898, 0.5193], ["O", 0.9463, 0.5703, 0.1409], ["O", 0.9068, 0.3565, 0.0795], ["O", 0.6171, 0.3088, 0.1119], ["O", 0.2738, 0.99, 0.9418], ["B", 0.0461, 0.209, 0.5974], ["O", 0.767, 0.4079, 0.4837], ["O", 0.2139, 0.8087, 0.8297], ["O", 0.017, 0.8254, 0.7537], ["O", 0.293, 0.6665, 0.1665], ["Si", 0.3045, 0.9116, 0.8307], ["Si", 0.2095, 0.9632, 0.0582], ["O", 0.0392, 0.471, 0.6847], ["O", 0.2528, 0.0684, 0.5325], ["O", 0.8087, 0.0582, 0.3437], ["O", 0.1023, 0.214, 0.8624], ["O", 0.8685, 0.5996, 0.4339], ["O", 0.7895, 0.6792, 0.2519], ["O", 0.2146, 0.2743, 0.2414], ["Si", 0.5779, 0.0632, 0.8972], ["O", 0.6851, 0.2835, 0.3227], ["O", 0.7081, 0.9388, 0.2326], ["O", 0.1106, 0.6853, 0.4387], ["O", 0.6299, 0.8674, 0.6216], ["O", 0.0804, 0.426, 0.1989], ["O", 0.3566, 0.8184, 0.32], ["Si", 0.8772, 0.3646, 0.9504], ["Si", 0.9259, 0.9121, 0.8044], ["O", 0.5101, 0.3128, 0.9484], ["O", 0.548, 0.4122, 0.4374], ["Si", 0.8357, 0.7106, 0.3755], ["O", 0.1089, 0.9087, 0.4612], ["O", 0.8973, 0.891, 0.9344], ["O", 0.3155, 0.2708, 0.8542], ["O", 0.4214, 0.8521, 0.8353], ["B", 0.4421, 0.1818, 0.2752], ["Si", 0.1967, 0.3742, 0.1602], ["O", 0.7634, 0.5874, 0.816], ["B", 0.5069, 0.6203, 0.0067], ["O", 0.6496, 0.9584, 0.431], ["O", 0.1452, 0.803, 0.2649], ["O", 0.9101, 0.0022, 0.1318], ["O", 0.167, 0.699, 0.6441], ["O", 0.9828, 0.4294, 0.4788], ["O", 0.6181, 0.2447, 0.5371], ["O", 0.886, 0.2399, 0.8887], ["O", 0.4547, 0.0967, 0.6011], ["O", 0.323, 0.6799, 0.4826], ["Si", 0.6498, 0.2234, 0.2059], ["Si", 0.4446, 0.2468, 0.8455], ["Si", 0.139, 0.0428, 0.4699], ["Si", 0.3958, 0.7894, 0.4426], ["O", 0.9796, 0.2296, 0.6905], ["O", 0.376, 0.8944, 0.531], ["B", 0.3406, 0.5674, 0.1365], ["Si", 0.5245, 0.8329, 0.9117], ["O", 0.4364, 0.2909, 0.3214], ["B", 0.4598, 0.3356, 0.4254], ["O", 0.1462, 0.0914, 0.3473], ["Si", 0.2248, 0.1407, 0.2491], ["O", 0.1144, 0.2942, 0.5582], ["O", 0.3512, 0.1118, 0.2696], ["O", 0.5892, 0.5614, 0.9507], ["B", 0.5891, 0.2663, 0.0077], ["Si", 0.8032, 0.0396, 0.2054], ["O", 0.2854, 0.8802, 0.1222], ["Si", 0.8574, 0.666, 0.1335], ["O", 0.0436, 0.1036, 0.5467], ["O", 0.7557, 0.4176, 0.9439], ["O", 0.0877, 0.9087, 0.0342], ["O", 0.6372, 0.1679, 0.9668], ["O", 0.4349, 0.5593, 0.0708], ["O", 0.7758, 0.63, 0.0338], ["O", 0.1918, 0.0799, 0.131], ["Si", 0.9827, 0.1789, 0.812], ["O", 0.7513, 0.1479, 0.157], ["O", 0.5395, 0.143, 0.2304], ["O", 0.9239, 0.7814, 0.1101], ["Si", 0.1986, 0.6428, 0.5224], ["Si", 0.3473, 0.0112, 0.5974], ["B", 0.7181, 0.9809, 0.3438], ["O", 0.7437, 0.772, 0.4519], ["O", 0.2943, 0.4688, 0.1728], ["O", 0.5519, 0.9562, 0.9746], ["Si", 0.4956, 0.2283, 0.5978], ["O", 0.6776, 0.6194, 0.6337], ["O", 0.8167, 0.8855, 0.7332], ["O", 0.3013, 0.9839, 0.7216], ["O", 0.9621, 0.454, 0.8924], ["Si", 0.6576, 0.3384, 0.4467]]}, "run_times": ["r²SCAN and HSE06 on the channel's crystal in our DFT code (8 atoms): 26 s on 16 vCPUs (Intel Xeon).", "melt, quench and vibrations of the glass with PET-MAD, 6 runs (116 atoms): 1,017 to 2,958 s each on 4 vCPUs (AMD EPYC, Intel Xeon).", "r²SCAN relaxation of the glass in our DFT code, 6 runs (116 atoms): 87 to 425 s each on 16 vCPUs (AMD EPYC, Intel Xeon).", "levels of the glass in our DFT code, once with HSE06 and twice with dielectric-dependent PBE0, 6 runs (116 atoms): 215 to 599 s each on 16 vCPUs (AMD EPYC, Intel Xeon).", "melt and quench of the insulator on the channel with PET-MAD, 10 runs (220 atoms): 550 to 1,357 s each on 16 vCPUs (AMD EPYC, Intel Xeon).", "r²SCAN relaxation of the stack in our DFT code, 10 runs (220 atoms): 122 to 231 s each on 16 vCPUs (Intel Xeon)."]}